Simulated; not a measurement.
{"formula": "SrZnGe3", "space_group": "I4mm", "property": "electric field gradients and quadrupole couplings", "method": {"name": "r²SCAN", "program": "dft", "known_error": "In our tests on 74 crystals, 83 quadrupole couplings of various elements lay typically 10% from the measured ones, and within 25% four times in five, though small ones can be far off."}, "notes": ["The gradients are for atoms at rest. Vzz is the tensor's principal value of largest size. A coupling is the size of eQVzz/h, for the isotope's tabulated quadrupole moment Q (Stone, IAEA, INDC(NDS)-0833, 2021). A site's number counts its element's sites in the structure's order."], "caution": "Some of these results are doubtful; see the notes after them.", "structure": {"cell": {"a": 4.673, "c": 9.812}, "sites": [["Sr", "2a", 0, 0, 0], ["Zn", "2a", 0, 0, 0.3666], ["Ge", "2a", 0, 0, 0.622], ["Ge", "4b", 0, 0.5, 0.2492]], "relaxed_in": "r²SCAN", "starting_structure": "a calculated one from the Alexandria database"}, "values": {"sites": {"Sr": {"Vzz_1e21_V_per_m2": -1.29, "asymmetry": 0.0, "isotope": "87Sr", "quadrupole_coupling_size_MHz": 9.51, "highest_NQR_line_MHz": 1.58}, "Zn": {"Vzz_1e21_V_per_m2": -1.36, "asymmetry": 0.0, "Vzz_axis": "along c (towards a neighbouring Ge)", "isotope": "67Zn", "quadrupole_coupling_size_MHz": 4.01, "highest_NQR_line_MHz": 1.2}, "Ge1": {"Vzz_1e21_V_per_m2": -8.93, "asymmetry": 0.0, "isotope": "73Ge", "quadrupole_coupling_size_MHz": 42.3, "highest_NQR_line_MHz": 7.05}, "Ge2": {"Vzz_1e21_V_per_m2": -10.6, "asymmetry": 0.81, "isotope": "73Ge", "quadrupole_coupling_size_MHz": 50.2, "highest_NQR_line_MHz": 7.91}}}, "ground_state": {"method": "r²SCAN", "program": "dft", "energy_above_hull_meV_per_atom": 92, "magnetic_order": "none"}, "notes_on_the_results": {"notes": ["At Zn, a coarser mesh of k-points changes the gradient by 8%.", "At Sr, Ge1 and Ge2, a coarser mesh of k-points may change the gradient by up to a quarter, or by 0.04 × 10²¹ V/m² where it is small.", "Where the asymmetry is near 1, Vzz's sign and axis say little."]}, "run_times": {"this_property": ["r²SCAN single point with electric field gradients, 2 runs (5 atoms): 47 s (2,025 k-points) and 73 s (3,888 k-points) on 4 vCPUs (Intel Xeon)."]}}